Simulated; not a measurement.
{"fragment": "N2O", "formula": "N2O", "covered_by": "PF3*, 3 in the cell, or 3.0 a nm²", "face": "Rh(111)", "about": "Part of a network of reactions for the thermal atomic layer deposition of Rh on itself. The slab was cut from the crystal at rev-vdW-DF2's lattice (a = 3.811 Å), and is 6.6 Å thick, with its lowest 50% of atoms held. In rev-vdW-DF2's tests of this slab with Cl, CO and an adatom, a finer k-mesh than the energies' moved an energy of adsorption by up to 0.01 eV (0.6%), a wider cell (where the site was the same) by 0.04 eV (2.1%), and more held layers by 0.06 eV (3.0%), where the percentages are of those energies' mean size. The clean slab has no moment in rev-vdW-DF2, but r²SCAN+rVV10 has a magnetic state that is 3 meV an atom lower, which isn't used.", "method": "Plane-wave PAW DFT in our DFT code. rev-vdW-DF2 made the structures and vibrations, from starts that learned potentials proposed, and r²SCAN+rVV10, optB88-vdW and RPBE are single points on those structures. optB88-vdW is close kin to rev-vdW-DF2, so their agreement shows little. RPBE has no dispersion, so it binds large fragments too weakly, to the slab and to each other. A star marks what is adsorbed. Energies are electronic, with no zero-point energy unless they say so. PET-MAD ran with D3 dispersion. The slab is Rh64, with its lowest 32 atoms held, in a cell of 1.01 nm² by 22.5 Å, with a dipole correction. Its k-mesh is 2×2 shifted for structures and 3×3 shifted for energies, which are extrapolated from a Gaussian smearing of 0.2 eV. Each energy had a search for lower electronic states. rev-vdW-DF2's also tested for a magnet, and the other methods have spin only where it found one. In a bond or a structure the slab's atoms are marked (s) and the layer's (l), and z is from the slab's highest atom under the layer alone. Atoms count as bonded within 1.22 times the sum of their covalent radii plus 0.1 Å, and hollows of different stacking aren't told apart. Wavenumbers are with the slab held still, so by the reduced mass the stretch of a bond to one of its atoms is too low, by up to about half where that atom is much the lighter. The layer is held still too, so the stretch of a heavy atom's bond to one of its light atoms can be several times too low. The layer's copies are spectators, and whatever the equation names is added to them. Every structure has that same count, which stay whole on the slab but are arranged anew, and its energy is taken against the layer alone, as its own search arranged it, which needn't be the lowest way. What is added can squeeze the spectators into the rest of a small cell, which can cost more than on a wide face at this coverage. Only a metal atom that is added, bare or in a complex, may bond to spectators, and not if one of its ligands is their like. Any other bond to one counts as another species, and so as another step. Whether such a layer would form, or last at a process's temperature, isn't tested here.", "the_layer_alone_in_rev-vdW-DF2": {"copies_by_their_bonds": {"P to 1 Rh": 3}}, "known_errors": ["Against 9 binding energies of H, O and small molecules on Ru, Rh and Ir, derived from measurements, the mean absolute error was 0.33 eV (29% of the mean size) in rev-vdW-DF2, 0.49 (43%) in r²SCAN+rVV10, 0.33 (29%) in optB88-vdW and 0.29 (25%) in RPBE. In rev-vdW-DF2, all of them were too strong. RPBE's error is mostly that of NH₃ and two alkanes, which it binds too weakly or not at all. In rev-vdW-DF2, 7 differences between them of over 0.2 eV (0.61 on average) were 25% off, and 100% had the right sign. So rev-vdW-DF2 missed our pass mark (0.2 eV and 25%, with differences under 50% off and 85% right in sign). Trends between faces are barely tested. No measured case had a halogen, a precursor or a large ligand, or was on Mo or a compound.", "That check is of clean faces. Among spectators only two values were checked, water's binding among O on Ru and CO's barrier to burning among O on Rh (with 0.44 of a layer, against the measured 0.5), and the mean absolute error was 0.18 eV (20% of the mean size) in rev-vdW-DF2, 0.33 (37%) in r²SCAN+rVV10, 0.18 (21%) in optB88-vdW and 0.27 (30%) in RPBE. These are too few for a pass.", "A lower arrangement may exist. A fragment that is no step's reactant has seldom had such a start.", "Of 161 random states and tops on covered faces, a search twice as long from another seed found one lower by over 0.1 eV for 29 (18%), by 1.12 eV at most, and only a higher one for 25. It found one for 1 of the 2 that had none.", "In 14 random cases with no spin in the narrower cells, VASP's r²SCAN+rVV10 gave the saddles' heights over their two ends within 0.008 eV of this program's on average (1.0% of their mean size), and 0.04 eV at worst."], "search": "The learned potential PET-MAD relaxed 56 starts, and then 32 changes to the lowest. The starts brought the free molecule down onto the layer or into a hole in it, or took its poses from the clean face, so a lower form may lie behind a barrier. Another learned potential relaxed the lowest again. DFT relaxed 6 of the proposed structures.", "reaction": "N2O(g) → N2O*", "its_energy_eV": {"covered": {"rev-vdW-DF2": -0.53, "r²SCAN+rVV10": -0.64, "optB88-vdW": -0.57, "RPBE": -0.01, "range": "0.63 eV, 144% of their mean size (0.11 eV without RPBE)", "signs": "too near zero to tell"}, "clean": {"rev-vdW-DF2": -0.6, "r²SCAN+rVV10": -0.79, "optB88-vdW": -0.57, "RPBE": 0.22}}, "rise_from_the_clean_face_eV": {"rev-vdW-DF2": 0.07, "r²SCAN+rVV10": 0.15, "optB88-vdW": 0.01, "RPBE": -0.24, "range": "0.39 eV, 332% of their mean size (0.14 eV without RPBE)", "signs": "differ, but only by RPBE's"}, "entrance": "PET-MAD pressed the molecule through the layer onto the slab and lifted it off in several ways, and DFT relaxed only the highest point of the lowest one or two, with the height of its centre held and springs that keep its bonds from stretching far, which can raise it. A point whose layer then moved by over 0.8 Å is passed over, so the easiest way in may be lower. It lay 4.8 Å from the slab, and at -0.09 eV against the free molecule in rev-vdW-DF2. So no clear barrier over the gas was seen, but the potential may hide one further in.", "in_rev-vdW-DF2": {"bonded": "N to 1 Rh", "bonded_on_the_clean_face": "N to 2 Rh; N to 1 Rh", "bonds_to_the_slab_Å": {"N1–Rh(s)": [1.99]}, "own_bonds_Å": {"N1–N2": 1.14, "N2–O3": 1.19}, "bader_charge_e": -0.1, "bader_charges_e": {"N1": -0.07, "N2": 0.28, "O3": -0.3}, "work_function_eV": {"the_layer_alone": 5.61, "with_it": 5.49}, "wavenumbers_cm-1": "22 24 148 149 223 430 432 1260 2307", "to_the_nearest_spectators_Å": ["N2–F(l) 3.99", "N2–F(l) 3.99", "N2–F(l) 4.02"], "structure_Å": "N1 0.00 0.00 1.95; N2 -0.01 0.01 3.08; O3 -0.01 0.02 4.27; Rh(s) 0.02 -0.01 -0.05; F(l) 2.01 3.45 2.91; F(l) -4.00 0.01 2.91; F(l) 1.98 -3.48 2.91"}, "run_times": ["a search for a fragment's layers with the learned potential PET-MAD (96 atoms): 1,648 s on 16 vCPUs (AMD EPYC).", "anneals by molecular dynamics, and relaxations with a learned potential, and not DFT (76 atoms): 96 s on one shared H100.", "relaxations with a learned potential, and not DFT, 2 runs (76 to 79 atoms): 1 to 2 s each on one shared H100.", "rev-vdW-DF2 relaxation of a slab in our DFT code, 10 runs (76 to 79 atoms): 60 to 152 s each on 16 vCPUs (AMD EPYC, Intel Xeon).", "rev-vdW-DF2 single point on a slab in our DFT code, with a search for lower electronic states, 7 runs (76 to 79 atoms): 34 to 472 s each on 16 vCPUs (AMD EPYC, Intel Xeon).", "a search for a fragment's poses with the learned potential PET-MAD (67 atoms): 658 s on 16 vCPUs (AMD EPYC).", "a search for a fragment's poses among spectators with the learned potential PET-MAD (79 atoms): 450 s on 16 vCPUs (AMD EPYC).", "r²SCAN+rVV10 single point on a slab in our DFT code, with a search for lower electronic states, 4 runs (76 to 79 atoms): 117 to 303 s each on 16 vCPUs (AMD EPYC, Intel Xeon).", "optB88-vdW single point on a slab in our DFT code, with a search for lower electronic states, 4 runs (76 to 79 atoms): 39 to 82 s each on 16 vCPUs (AMD EPYC, Intel Xeon).", "RPBE single point on a slab in our DFT code, with a search for lower electronic states, 4 runs (76 to 79 atoms): 44 to 60 s each on 16 vCPUs (AMD EPYC, Intel Xeon).", "rev-vdW-DF2 force constants of an adsorbate by finite differences in our DFT code (79 atoms): 349 s on 16 vCPUs (Intel Xeon).", "rev-vdW-DF2 relaxation with a molecule's height held in our DFT code, with the learned potential PET-MAD choosing the steps, 2 runs (79 atoms): 74 to 257 s each on 16 vCPUs (AMD EPYC, Intel Xeon)."]}